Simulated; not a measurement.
{"formula": "AmCu2", "space_group": "P6/mmm", "property": "relaxed structure and formation energy", "method": {"name": "r²SCAN", "program": "dft", "known_error": "On compounds of Pa to Cm in our tests, with or without rVV10, it missed over 50 measured formation enthalpies by 0.07 to 0.08 eV per atom and 147 volumes by 2.2% on average."}, "notes": ["DFT took every step of the relaxation. No distortion of lower symmetry was looked for, except any that an order of spins or orbitals brings, so the crystal may be unstable against one.", "The values with spin–orbit coupling rest on a further run, with no atom moved and the spins started along c. All the others leave it out. With Pa to Cm we haven't tested the coupling's effect on the formation energy against measurement, and it can differ much between functionals and between programs.", "The hull is built from a list of measured and predicted phases of these elements, in the same method. Most of those were relaxed by a learned potential and then loosely by DFT, which in a few left the potential's cell as it was.", "In our tests the cohesive energies of 22 transition metals missed by 0.4 eV per atom on average, and a compound carries its elements' errors in proportion.", "In our tests the cohesive energies of Th to Cm missed by up to 1 eV per atom.", "The density takes Am's mass number as 243.", "The states at the Fermi level are averaged over about 0.1 eV.", "Nearly all the compounds of Am from which the hull is built are copies of like elements' compounds, so a missing competing phase is likelier than usual.", "A partly filled 5f shell has several states in r²SCAN, and a calculation can end in one that is up to 0.1 eV per atom above the lowest, with another gap and another ranking of the magnetic orders. In our tests, r²SCAN's volumes for metals with moments on americium ran from 4 to 15% too large. In our tests against measurement, r²SCAN bound trivalent americium too weakly, by about 0.8 eV for each Am atom, and tetravalent by 0.4. So it can make americium divalent where it really isn't.", "The moments on americium are the spins alone, without the orbital moment. In trivalent americium, the usual kind, the orbital moment cancels the spin, so americium may really have no moment.", "Americium has no stable isotope, so this crystal is radioactive.", "DFT can miss strong correlation in the 5f bands of americium, so the real states at the Fermi level may be quite different.", "r²SCAN can give a metal moments that are too large, or that the real one lacks, and can choose the wrong order."], "caution": "Some of these results are doubtful; see the notes after them.", "values": {"formation_energy_eV_per_atom": -0.089, "energy_above_hull_meV_per_atom": 27, "cohesive_energy_eV_per_atom": 3.45, "band_gap_eV": 0.0, "states_at_fermi_level_per_eV_per_atom": 0.6, "unenhanced_sommerfeld_coefficient_mJ_per_K2_per_mol_of_atoms": 1.42, "density_g_per_cm3": 10.62, "volume_Å3_per_atom": 19.29, "magnetic_order": "antiferromagnetic", "kind_of_order_is_decided_in_this_method": true, "net_moment_μB_per_formula_unit": 0.0, "formation_energy_with_spin_orbit_eV_per_atom": -0.111, "band_gap_with_spin_orbit_eV": 0.0, "states_at_fermi_level_with_spin_orbit_per_eV_per_atom": 0.93, "dimensions_of_bonding": 3, "is_polar": false, "nearest_neighbours_Å": {"Cu–Cu": 2.43, "Am–Cu": 3.08}, "neighbours": {"Am": "12 Cu at 3.08 Å", "Cu": "3 Cu at 2.43 Å and 6 Am at 3.08 Å"}, "shortest_distances_of_other_pairs_Å": {"Am–Am": 3.77}, "lowest_mixture_of_other_formulas": [{"formula": "Am3Cu4", "space_group": "Cmcm", "share_of_atoms": 0.636, "formation_energy_eV_per_atom": -0.112, "structure_is_by_analogy": true}, {"formula": "AmCu5", "space_group": "P6/mmm", "share_of_atoms": 0.364, "formation_energy_eV_per_atom": -0.092, "structure_is_by_analogy": true}], "energy_above_that_mixture_meV_per_atom": 15}, "structure": {"cell": {"a": 4.209, "c": 3.771}, "sites": [["Am", "1a", 0, 0, 0], ["Cu", "2d", "1/3", "2/3", 0.5]], "relaxed_in": "r²SCAN", "before_relaxation": {"source": "a guess, made by putting other elements into another crystal's structure, with its cell estimated from like compounds, by learned potentials and a fit to DFT's volumes", "space_group": "P6/mmm", "cell": {"a": 4.236, "c": 3.76}, "sites": [["Am", "1a", 0, 0, 0], ["Cu", "2d", "1/3", "2/3", 0.5]]}}, "notes_on_the_results": {"notes": ["The formation energy is relative to distorted double hcp Am (antiferromagnetic in r²SCAN, unlike the real metal) and fcc Cu.", "The crystal lies 27 meV per atom above another structure of this formula, one built by analogy with a form of YbCu₂, in space group P6_3/mmc. That structure has a formation energy of −0.117 eV per atom and 17.1 Å³ per atom, and is listed with 12 atoms in its primitive cell. On its own mesh of k-points, that structure's gap is zero in r²SCAN.", "The relaxed crystal is itself among the listed phases, one built by analogy with a form of LaCu₂.", "Spin–orbit coupling's change in the states at the Fermi level is so large that it may come from a sharp peak in the density of states, and is then unreliable."]}, "run_times": {"relaxation_and_ground_state": ["r²SCAN single point, 10 runs (spin-polarised): from 15 s (3 atoms, 162 k-points) to 49 s (6 atoms, 450 k-points, light settings) on 4 vCPUs (Intel Xeon), summing to 4.9 min.", "r²SCAN single point, 7 runs (spin-polarised): from 25 s (12 atoms, 360 k-points, light settings) to 4.6 min (12 atoms, 1,536 k-points) on 16 vCPUs (Intel Xeon), summing to 11 min.", "r²SCAN relaxation (3 atoms, 810 k-points, spin-polarised, 6 steps): 1.9 min on 4 vCPUs (Intel Xeon).", "r²SCAN relaxation, 4 runs (spin-polarised): from 85 s (3 atoms, 4,608 k-points, 7 steps) to 19 min (12 atoms, 1,536 k-points, 5 steps) on 16 vCPUs (Intel Xeon), summing to 29 min.", "r²SCAN single point with band energies (12 atoms, 1,536 k-points, bands at 188 k-points, spin-polarised): 11 min on 16 vCPUs (Intel Xeon).", "r²SCAN single point with density of states (12 atoms, 108 k-points, 864-point k-mesh for the density of states, spin-polarised): 61 s on 16 vCPUs (Intel Xeon).", "r²SCAN+SOC single point with density of states (12 atoms, 108 k-points, 864-point k-mesh for the density of states): 11 min on 16 vCPUs (Intel Xeon).", "Together these used 17 vCPU-hours."]}}